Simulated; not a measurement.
{"formula": "Y2Al2Sn", "space_group": "P4/mbm", "property": "electric field gradients and quadrupole couplings", "method": {"name": "r²SCAN", "program": "dft", "known_error": "In our tests on 74 crystals, 83 quadrupole couplings of various elements lay typically 10% from the measured ones, and within 25% four times in five, though small ones can be far off."}, "notes": ["The gradients are for atoms at rest. Vzz is the tensor's principal value of largest size. A coupling is the size of eQVzz/h, for the isotope's tabulated quadrupole moment Q (Stone, IAEA, INDC(NDS)-0833, 2021).", "Spin–orbit coupling is left out, which can move the gradients at and beside Sn. In our tests it moved some heavy elements' by next to nothing, and Bi's in Bi₂Se₃ by over half."], "caution": "Some of these results are doubtful; see the notes after them.", "structure": {"cell": {"a": 7.249, "c": 4.507}, "sites": [["Y", "4g", 0.1716, 0.6716, 0], ["Al", "4h", 0.3754, 0.8754, 0.5], ["Sn", "2b", 0, 0, 0.5]], "relaxed_in": "r²SCAN", "starting_structure": "a calculated one from the Alexandria database"}, "values": {"sites": {"Y": {"Vzz_1e21_V_per_m2": -7.99, "asymmetry": 0.61}, "Al": {"Vzz_1e21_V_per_m2": 2.4, "asymmetry": 0.88, "Vzz_axis": "at right angles to c", "isotope": "27Al", "quadrupole_coupling_size_MHz": 8.51, "highest_NQR_line_MHz": 2.29}, "Sn": {"Vzz_1e21_V_per_m2": -8.83, "asymmetry": 0.0}}}, "ground_state": {"method": "r²SCAN", "program": "dft", "energy_above_hull_meV_per_atom": 114, "magnetic_order": "none"}, "notes_on_the_results": {"notes": ["By Löwdin's projections, Al's p orbital along the axis of Vzz holds 0.68 electrons, and the two across it 0.86 each on average. These counts move charge from anions to cations, so they compare only between sites with like neighbours, and to about 0.03 electron. In our tests an imbalance of under 0.2 electron followed the gradient poorly.", "At Y and Sn, a coarser mesh of k-points may change the gradient by up to a quarter, or by 0.04 × 10²¹ V/m² where it is small.", "Where the asymmetry is near 1, Vzz's sign and axis say little."]}, "run_times": {"this_property": ["r²SCAN single point with electric field gradients (10 atoms, 1,664 k-points): 11 s on 16 vCPUs (Intel Xeon).", "r²SCAN single point with electric field gradients (10 atoms, 784 k-points): 31 s on 4 vCPUs (Intel Xeon).", "r²SCAN single point (10 atoms, 350 k-points): 26 s on 4 vCPUs (Intel Xeon).", "Together these used 6.7 vCPU-minutes."]}}